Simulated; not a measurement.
{"formula": "AgTa2O6", "space_group": "P4/mmm", "property": "relaxed structure and formation energy", "method": {"name": "r²SCAN", "program": "dft", "known_error": "On oxides and halides in our tests, it missed measured formation enthalpies by 0.07 eV per atom and volumes by 1% on average. Its competing phases and elements may have used any of our builds. Put on one zero, their energies agreed within 0.13 meV per atom in nine of ten, but about one magnetic run in fifty ended in another state."}, "notes": ["A learned potential took the relaxation's first steps, and DFT finished it. No distortion of lower symmetry was looked for, except any that an order of spins or orbitals brings, so the crystal may be unstable against one.", "The values with spin–orbit coupling rest on a further run, with no atom moved and the spins started along c. All the others leave it out.", "The hull is built from a list of measured and predicted phases of these elements, in the same method. Most of those were relaxed by a learned potential and then loosely by DFT, which in a few left the potential's cell as it was.", "In our tests the cohesive energies of 22 transition metals missed by 0.4 eV per atom on average, and a compound carries its elements' errors in proportion.", "The states at the Fermi level are averaged over about 0.1 eV.", "A label such as O1 counts that element's sites, in the structure's order.", "The formation energy is relative to fcc Ag, bcc Ta and O₂ molecules.", "Our list of phases has no other structure of this formula, so none was compared.", "Without a U, r²SCAN can turn an insulating oxide or halide with moments into a metal.", "r²SCAN can give a metal moments that are too large, or that the real one lacks, and can choose the wrong order."], "values": {"formation_energy_eV_per_atom": -2.331, "energy_above_hull_meV_per_atom": 124, "cohesive_energy_eV_per_atom": 6.31, "band_gap_eV": 0.0, "states_at_fermi_level_per_eV_per_atom": 0.51, "unenhanced_sommerfeld_coefficient_mJ_per_K2_per_mol_of_atoms": 1.2, "density_g_per_cm3": 7.72, "volume_Å3_per_atom": 13.53, "magnetic_order": "ferromagnetic", "kind_of_order_is_decided_in_this_method": true, "net_moment_μB_per_formula_unit": 1.0, "formation_energy_with_spin_orbit_eV_per_atom": -2.328, "band_gap_with_spin_orbit_eV": 0.0, "states_at_fermi_level_with_spin_orbit_per_eV_per_atom": 0.51, "dimensions_of_bonding": 3, "is_polar": false, "nearest_neighbours_Å": {"Ta–O": 1.91, "Ag–O": 2.72}, "neighbours": {"Ag": "12 O (8 at 2.72 and 4 at 2.76 Å) [AgO₁₂ cuboctahedron]", "Ta": "6 O (1 at 1.91, 4 at 1.96 and 1 at 2.08 Å) [TaO₆ octahedron, angles 84 to 96°]", "O1": "2 Ta at 2.08 Å (180° apart) and 4 Ag at 2.76 Å", "O2": "2 Ta at 1.91 Å (180° apart)", "O3": "2 Ta at 1.96 Å (169° apart) and 2 Ag at 2.72 Å"}, "shortest_distances_of_other_pairs_Å": {"Ag–Ta": 3.46, "Ta–Ta": 3.82, "Ag–Ag": 3.91}, "lowest_mixture_of_other_formulas": [{"formula": "Ag2Ta4O11", "space_group": "R-3c", "share_of_atoms": 0.944, "formation_energy_eV_per_atom": -2.598, "structure_is_from": "the Materials Project"}, {"formula": "O2", "space_group": "C2/m", "share_of_atoms": 0.056, "formation_energy_eV_per_atom": -0.028, "structure_is_from": "the Materials Project"}], "energy_above_that_mixture_meV_per_atom": 124}, "structure": {"cell": {"a": 3.906, "c": 7.978}, "sites": [["Ag", "1a", 0, 0, 0], ["Ta", "2h", 0.5, 0.5, 0.2605], ["O", "1c", 0.5, 0.5, 0], ["O", "1d", 0.5, 0.5, 0.5], ["O", "4i", 0, 0.5, 0.2366]], "relaxed_in": "r²SCAN", "before_relaxation": {"source": "a calculated one from the Open Quantum Materials Database", "space_group": "P4/mmm", "cell": {"a": 3.922, "c": 7.943}, "sites": [["Ag", "1a", 0, 0, 0], ["Ta", "2h", 0.5, 0.5, 0.2589], ["O", "1c", 0.5, 0.5, 0], ["O", "1d", 0.5, 0.5, 0.5], ["O", "4i", 0, 0.5, 0.2405]]}}, "notes_on_the_results": {"notes": ["Through its 12 O, Ag shares faces with 4 Ag and 8 Ta, and corners with 4 Ag. Through its 6 O, Ta shares faces with 4 Ag, and corners with 6 Ta (Ta–O–Ta 169 to 180°)."]}, "run_times": {"relaxation_and_ground_state": ["The learned potential PET-MAD, first guess at the structure, which DFT may not use (9 atoms): 12 s on 4 vCPUs (AMD EPYC).", "r²SCAN single point, 16 runs: from 8 s (9 atoms, 144 k-points, light settings) to 2.2 min (18 atoms, 72 k-points, spin-polarised, light settings) on 4 vCPUs, summing to 8.2 min.", "r²SCAN single point, 3 runs (spin-polarised): from 8 s (36 atoms, 36 k-points, light settings) to 14 s (18 atoms, 392 k-points) on 16 vCPUs (AMD EPYC), summing to 31 s.", "r²SCAN relaxation (9 atoms, 294 k-points, spin-polarised, 6 steps): 6 s on 16 vCPUs (AMD EPYC).", "r²SCAN single point with band energies, 2 runs (9 atoms, 784 k-points, spin-polarised): 8 s (bands at 12 k-points) and 11 s (bands at 186 k-points) on 16 vCPUs (AMD EPYC).", "r²SCAN single point with density of states (9 atoms, 144 k-points, 1,152-point k-mesh for the density of states, spin-polarised): 12 s on 16 vCPUs (Intel Xeon).", "r²SCAN+SOC single point with density of states (9 atoms, 144 k-points, 1,152-point k-mesh for the density of states): 13 s on 16 vCPUs (AMD EPYC).", "Together these used 55 vCPU-minutes."]}}